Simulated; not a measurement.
{"formula": "LuCuS2", "space_group": "P3m1", "property": "Seebeck coefficient against doping and temperature", "of": {"carriers": "electrons"}, "method": {"name": "Boltzmann equation at a constant relaxation time, on r²SCAN's bands with spin–orbit coupling", "program": "The DFT code and BoltzTraP2 26.3.1", "known_error": "In our only tests with gaps over 1 eV in r²SCAN, on three oxides and TiCoSb, whose gaps reach 2.2 eV, it fell short of all 14 measured coefficients, typically by a third."}, "notes": ["BoltzTraP2 interpolated the bands from 304 k-points that symmetry leaves distinct, and misses further points near the edges by about 2 meV.", "Each mass is that of one parabolic band with as many electrons and the same conductivity or Seebeck coefficient.", "The values without an axis are for grains of all orientations side by side.", "While one sign of carrier conducts, the coefficient depends on how the relaxation time changes with energy, and not on its length. The second set of values has scattering in proportion to the density of states, which in doped crystals missed measurements by more, nearly always falling short, and sometimes had the wrong sign.", "Doping only moves the Fermi level in the static crystal's bands, which is crude at 10²¹ per cm³. Phonon drag and polarons are left out, and whether the crystal can be so doped or so heated isn't calculated.", "The remaining notes are on the crystal's structure and ground state.", "r²SCAN puts Cu's and Ag's filled d levels too high, so such a compound's gap is typically 0.6 to 1.1 eV too narrow, and can close."], "caution": "Some of these results are doubtful; see the notes after them.", "values": {"net_doping_per_cm3": [1e+18, 1e+19, 1e+20, 1e+21], "seebeck_coefficient_microvolt_per_K": {"300 K": [-604, -407, -220, -88], "600 K": [-712, -514, -320, -145], "900 K": [-766, -568, -371, -183]}, "seebeck_coefficient_with_scattering_by_density_of_states_microvolt_per_K": {"300 K": [-538, -342, -158, -51], "600 K": [-645, -447, -255, -109], "900 K": [-713, -515, -320, -152]}, "seebeck_coefficient_by_axis_microvolt_per_K": {"a": {"300 K": [-609, -411, -224, -91], "600 K": [-718, -520, -325, -149], "900 K": [-770, -572, -375, -186]}, "c": {"300 K": [-570, -372, -181, -28], "600 K": [-645, -447, -250, -71], "900 K": [-689, -492, -295, -109]}}, "conductivity_over_relaxation_time_1e18_per_ohm_m_s": {"300 K": [0.037, 0.37, 3.7, 35], "600 K": [0.036, 0.36, 3.5, 34], "900 K": [0.034, 0.34, 3.4, 33]}, "conductivity_over_relaxation_time_by_axis_1e18_per_ohm_m_s": {"a": {"300 K": [0.05, 0.5, 5.0, 50], "600 K": [0.05, 0.5, 5.0, 49], "900 K": [0.049, 0.49, 4.9, 48]}, "c": {"300 K": [0.012, 0.12, 1.1, 5.3], "600 K": [0.0076, 0.076, 0.71, 4.3], "900 K": [0.0052, 0.052, 0.5, 3.5]}}, "undoped_seebeck_coefficient_microvolt_per_K": {"900 K": -157}, "undoped_seebeck_coefficient_with_scattering_by_density_of_states_microvolt_per_K": {"900 K": 188}, "undoped_seebeck_coefficient_by_axis_microvolt_per_K": {"a": {"900 K": -327}, "c": {"900 K": 727}}, "undoped_conductivity_over_relaxation_time_1e18_per_ohm_m_s": {"900 K": 0.00069}, "undoped_conductivity_over_relaxation_time_by_axis_1e18_per_ohm_m_s": {"a": {"900 K": 0.00087}, "c": {"900 K": 0.00034}}, "undoped_carriers_of_each_sign_per_cm3": {"900 K": 1.1e+16}, "fermi_level_above_the_conduction_band_bottom_eV": {"300 K": [-0.11, -0.05, 0.01, 0.14], "600 K": [-0.29, -0.17, -0.05, 0.12], "900 K": [-0.49, -0.31, -0.13, 0.09]}, "conductivity_mass_in_electron_masses": {"300 K": [0.75, 0.75, 0.76, 0.81], "600 K": [0.79, 0.79, 0.8, 0.83], "900 K": [0.82, 0.82, 0.82, 0.84]}, "seebeck_mass_in_electron_masses": {"300 K": [2.4, 2.4, 2.4, 3.1], "600 K": [2.7, 2.7, 2.8, 2.9], "900 K": [2.8, 2.8, 2.8, 2.8]}, "highest_power_factor_over_relaxation_time_1e10_W_per_m_K2_s": {"300 K": 27, "600 K": 72, "900 K": 110}, "doping_at_that_power_factor_per_cm3": {"300 K": 1e+21, "600 K": 1e+21, "900 K": 1e+21}, "seebeck_coefficient_at_that_power_factor_microvolt_per_K": {"300 K": -90, "600 K": -145, "900 K": -183}, "with_a_coefficient_of_at_least_100_microvolt_per_K": {"highest_power_factor_over_relaxation_time_1e10_W_per_m_K2_s": {"300 K": 27}, "doping_at_that_power_factor_per_cm3": {"300 K": 7e+20}, "seebeck_coefficient_at_that_power_factor_microvolt_per_K": {"300 K": -101}}, "gap_of_these_bands_eV": 1.62}, "structure": {"cell": {"a": 3.839, "c": 6.069}, "sites": [["Lu", "1a", 0, 0, 0], ["Cu", "1b", "1/3", "2/3", 0.3935], ["S", "1b", "1/3", "2/3", 0.7696], ["S", "1c", "2/3", "1/3", 0.267]], "relaxed_in": "r²SCAN", "starting_structure": "a calculated one from the Materials Project"}, "ground_state": {"method": "r²SCAN", "program": "dft", "energy_above_hull_meV_per_atom": 0, "magnetic_order": "none"}, "notes_on_the_results": {"notes": ["The bands have a gap of 1.62 eV, against a gap of 1.63 eV without spin–orbit coupling.", "Within 0.3 eV of their bottom, the conduction bands have minima at L (3 valleys). Valleys with a barrier of under 15 meV between them count as one.", "The undoped values hang on the gap, and the coefficient above all on the assumption that electrons and holes have the same relaxation time. At 900 K the two sets disagree even in its sign, so the bands alone don't settle it. At 900 K they hold only for a perfect crystal, since a real one's defects can outnumber so few carriers. At 900 K the coefficient can be tens of μV/K off, since the sums count no state over 18 kT from the Fermi level. At 300 and 600 K the gap is too wide for the sums to give them.", "The highest power factor is sought among the dopings of 10¹⁷ to 10²¹ per cm³ that give the coefficient the carriers' own sign, and leave the Fermi level within 0.5 eV of the gap. At 600 and 900 K it is still rising at one of those limits. At 300 K its coefficient is under 100 μV/K in size, so the carriers' own conduction of heat would leave a poor thermoelectric."]}, "run_times": {"this_property": ["r²SCAN+SOC single point with band energies, 2 runs (4 atoms, 144 k-points): 18 s (bands at 86 k-points) and 23 s (bands at 69 k-points) on 4 vCPUs (AMD EPYC).", "r²SCAN+SOC single point with band energies (4 atoms, 144 k-points, bands at 189 k-points): 15 s on 16 vCPUs (AMD EPYC).", "BoltzTraP2, band interpolation and Boltzmann transport (4 atoms, 10 bands, 304 irreducible k-points): 9 s on 4 vCPUs (AMD EPYC).", "BoltzTraP2, band interpolation and search for valleys (4 atoms, 10 bands, 304 irreducible k-points): 6 s on 4 vCPUs (AMD EPYC).", "Together these used 7.7 vCPU-minutes."]}}